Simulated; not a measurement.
{"formula": "ZrRu4Zn2Ge", "space_group": "P4/mmm", "property": "Mössbauer parameters", "of": {"nucleus": "99Ru"}, "method": {"name": "r²SCAN", "program": "dft", "known_error": "In our tests its isomer shifts missed 11 measured ones by 0.06 mm/s on average, of a range of 1.9."}, "notes": ["The parameters are for atoms at rest. Velocities are for the γ ray of 89.4 keV. The coupling is eQVzz, for the excited level's tabulated quadrupole moment Q of +231 mb (Stone, IAEA, INDC(NDS)-0833, 2021).", "The hyperfine field rests on the calculated magnetic order, leaves out its orbital and dipolar parts, which can be as large, and isn't given as a value. In our tests on two oxides, with parallel spins, it was 0.9 and 2.9 times the measured one.", "The isomer shift is against Ru metal, from the density at the nucleus by a straight line that is fitted to the measured shifts of 11 sites. Four of those are complex ions, which we calculated in salts of our own choice. We haven't compared this nucleus's calculated couplings with measured ones.", "The gradients are those of the magnetic state, whose order, uneven filling of the orbitals or slight distortion can give a site a gradient or an asymmetry that the structure's symmetry forbids."], "caution": "The crystal's structure or ground state is in some doubt; see the notes after the results.", "structure": {"cell": {"a": 4.316, "c": 6.167}, "sites": [["Zr", "1a", 0, 0, 0], ["Ru", "4i", 0, 0.5, 0.2707], ["Zn", "1b", 0, 0, 0.5], ["Zn", "1c", 0.5, 0.5, 0], ["Ge", "1d", 0.5, 0.5, 0.5]], "relaxed_in": "r²SCAN", "starting_structure": "a calculated one from the Open Quantum Materials Database"}, "values": {"sites": {"Ru": {"isomer_shift_mm_per_s": -0.47, "quadrupole_coupling_mm_per_s": -0.14, "Vzz_1e21_V_per_m2": -1.83, "asymmetry": 0.28, "Vzz_axis": "at right angles to c", "contact_hyperfine_field_T": null}}}, "ground_state": {"method": "r²SCAN", "program": "dft", "energy_above_hull_meV_per_atom": 98, "magnetic_order": "ferromagnetic", "kind_of_order_is_decided_in_this_method": false}, "notes_on_the_results": {"notes": ["At Ru the calculation gives a contact hyperfine field of −6.4 T, counted as positive along the crystal's net spin moment.", "By Löwdin's projections, Ru's d orbitals hold 7.61 electrons, and dxy + dx²−y² − (dxz + dyz)/2 − dz² is −0.11, with z along the axis of Vzz. These counts move charge from anions to cations, so they compare only between sites with like neighbours, and to about 0.03 electron. A positive imbalance makes Vzz more positive, but uneven p orbitals, which aren't counted, often outweigh it.", "The remaining notes are on the crystal's structure and ground state.", "The magnetic order is undecided, since the lowest states are too close to rank with confidence. DFT often gives a metal weak moments that the real one lacks, so this one's may not be real."]}, "run_times": {"this_property": ["r²SCAN single point with electric field gradients, 2 runs (8 atoms, spin-polarised): 32 s (1,694 k-points) and 73 s (3,528 k-points) on 16 vCPUs.", "r²SCAN single point (8 atoms, 768 k-points, spin-polarised): 92 s on 4 vCPUs (Intel Xeon).", "Together these used 34 vCPU-minutes."]}}